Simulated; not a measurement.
{"formula": "V7Sn", "space_group": "I4/mmm", "property": "magnetic ordering temperature, exchange couplings and magnons", "method": {"name": "r²SCAN linear response, with a classical Monte Carlo", "program": "The DFT code and UppASD 6.0.2"}, "notes": ["The spins are turned slightly, with all the electrons free to relax, and the energy is mapped on E = −Σ J e·e over pairs of unit vectors, so a positive J favours parallel spins.", "The model leaves out anisotropy, which can hold a collinear order against a small gain.", "The Curie–Weiss temperature is much rougher than an ordering temperature, and can have the wrong sign where couplings compete.", "A coupling's neighbours are the number of such pairs that an atom of its first site has, on average.", "An element's sites are numbered as they come in the structure.", "The values leave out spin–orbit coupling.", "The remaining notes are on the crystal's structure and ground state.", "r²SCAN can give a metal moments that are too large, or that the real one lacks, and can choose the wrong order."], "caution": "Some of these results are doubtful; see the notes after them.", "values": {"curie_temperature_K": null, "mean_field_temperature_K": null, "curie_weiss_temperature_K": -391, "model_keeps_the_order": false, "magnon_bandwidth_meV": null, "mean_spins_with_what_they_induce_μB": {"V1": 0.86, "V3": 0.86}, "chief_couplings": [{"pair": "V1–V3", "distance_Å": 2.76, "neighbours": 8, "spins": "half opposed", "J_meV": -20.2}, {"pair": "V3–V3", "distance_Å": 2.8, "neighbours": 1, "spins": "opposed", "J_meV": -33.7}, {"pair": "V3–V3", "distance_Å": 3.05, "neighbours": 4, "spins": "opposed", "J_meV": -11.5}, {"pair": "V3–V3", "distance_Å": 3.44, "neighbours": 1, "spins": "parallel", "J_meV": -5.0}, {"pair": "V3–V3", "distance_Å": 4.14, "neighbours": 4, "spins": "parallel", "J_meV": 6.5}, {"pair": "V3–V3", "distance_Å": 4.31, "neighbours": 1, "spins": "parallel", "J_meV": 11.2}, {"pair": "V3–V3", "distance_Å": 4.31, "neighbours": 3, "spins": "parallel", "J_meV": 4.7}, {"pair": "V3–V3", "distance_Å": 5.14, "neighbours": 2, "spins": "opposed", "J_meV": -6.1}, {"pair": "V3–V3", "distance_Å": 5.14, "neighbours": 2, "spins": "opposed", "J_meV": -4.0}, {"pair": "V3–V3", "distance_Å": 6.09, "neighbours": 4, "spins": "parallel", "J_meV": -4.9}]}, "structure": {"cell": {"a": 4.309, "c": 12.468}, "sites": [["V", "2a", 0, 0, 0], ["V", "4e", 0, 0, 0.248], ["V", "8g", 0, 0.5, 0.1378], ["Sn", "2b", 0, 0, 0.5]], "relaxed_in": "r²SCAN", "starting_structure": "a calculated one from the Alexandria database"}, "ground_state": {"method": "r²SCAN", "program": "dft", "energy_above_hull_meV_per_atom": null, "magnetic_order": "ferrimagnetic", "kind_of_order_is_decided_in_this_method": false}, "notes_on_the_results": {"notes": ["In this calculation it is a metal. The moment on V2 (0.13 μB) counts as induced, and not as a spin. Induced moments are by Hirshfeld's partitioning.", "All of one atom's couplings add up to: V1 +28.4, V3 +121 meV. In such a sum each counts as positive where it favours this order. The model fades them out between 12 and 24 Å, and each sum is of the faded ones, though the chief couplings are given whole. Couplings that aren't listed change these sums markedly. Pairs that the crystal's symmetry relates have different couplings in this order, which no Heisenberg model on a rigid lattice would give. One cause may be that the order strains the cell, so that the pairs' lengths differ from those listed by up to 0.02 Å. The couplings are therefore averaged, and then add up to: V1 +21.8, V3 +120 meV. In the model, parallel spins lie 101 meV per spin above this order, with the structure held.", "Cooled in UppASD, the model ends in a spiral or canted state, 9.0 meV per spin below this order. That gain is 15.3% of the cooled state's energy. In that state the V1–V3 pairs at 2.76 Å that are parallel in this order have a mean cosine of −0.31, and the V1–V3 pairs at 2.76 Å that are opposed in this order have a mean cosine of −0.31. That is for the averaged couplings. With those that were calculated, a small turn lowers this order's energy markedly, so a canted state or another order may lie lower.", "In a classical Monte Carlo (UppASD) the cooled state orders at 292 K, against 518 K in mean field. Since that state isn't the collinear order that was calculated, neither of its temperatures is given as a value. Couplings from small turns may not hold so far from the calculated order, so they suggest only that turning some spins would lower it. Moments this small change their size as they turn, which the model leaves out, so the temperatures may be wrong by a factor of two or more. In a ferrimagnet the Curie–Weiss temperature describes only the susceptibility far above the transition, and says little about the transition itself.", "The response is on a k-mesh of 864 points, with a smearing of 0.1 eV.", "A metal's distant couplings converge slowly. In our test on 142 metals of up to 16 atoms, by the force theorem, a k-mesh 1.5 times as fine, with the couplings faded out by 36 Å, changed the mean-field temperature by a median 1%. It changed those stiffnesses and magnon speeds that we would give as values by a median 3%, and one in ten by over 14%, and it reversed the order's stability against small turns in 9 of the metals.", "The remaining notes are on the crystal's structure and ground state.", "The energy above the hull isn't given, since it didn't pass our checks.", "The magnetic order is undecided, since most of the net moment is that of V spins, alone or in chains or layers, on which the other spins' couplings largely cancel, and no order was obtained that differs only in that these alternate.", "In its magnetic order, a distortion strains the crystal by up to 0.4%, which is averaged out in the structure that is given."]}, "run_times": {"this_property": ["r²SCAN single point (8 atoms, 147 k-points, spin-polarised, light settings): 11 s on 4 vCPUs (AMD EPYC).", "r²SCAN single point with exchange couplings (8 atoms, 864 k-points, spin-polarised): 24 min on 8 vCPUs (Intel Xeon).", "UppASD, classical Heisenberg Monte Carlo temperature scan with the model's ground state (5 spins and 6,197 couplings per cell, supercells of some thousands of spins): 16 min on 4 vCPUs (AMD EPYC).", "Together these used 4.3 vCPU-hours."]}}